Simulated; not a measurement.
{"formula": "CrPS4", "space_group": "C2/m", "property": "magnetic ordering temperature, exchange couplings and magnons", "method": {"name": "r²SCAN+rVV10 fit to collinear orders' energies, with a classical Monte Carlo", "program": "The DFT code and UppASD 6.0.2", "known_error": "On insulators in our tests, it came within a quarter of the measured ordering temperature for 8 of 17, and was mostly too high."}, "notes": ["The couplings are from the energies of collinear orders, with the relaxed crystal held. 19 runs were made, in cells of up to 24 atoms. The k-meshes have 24 to 48 points.", "The Curie–Weiss temperature is much rougher than an ordering temperature, and can have the wrong sign where couplings compete.", "A coupling's neighbours are the number of such pairs that an atom of its first site has, on average.", "With the same couplings, quantum spins S would have mean-field and Curie–Weiss temperatures (S + 1)/S times as large as these classical ones.", "For Cr, Mn, Fe and Ni, r²SCAN's couplings are about 1.2 to 2.2 times too strong (judging by Alaei et al., arXiv:2504.15764). Classical spins order too low, which partly hides that in the temperature.", "The remaining notes are on the crystal's structure and ground state.", "Without a U, the gap in r²SCAN+rVV10 of a compound with moments on an open d shell can be several times too narrow.", "r²SCAN+rVV10 can choose the wrong magnetic order, or give one to a crystal that really has none."], "caution": "Some of these results are doubtful; see the notes after them.", "structure": {"cell": {"a": 10.878, "b": 7.267, "c": 6.15, "beta": 92.06}, "sites": [["Cr", "4g", 0, 0.2453, 0], ["P", "4i", 0.2024, 0, 0.8359], ["S", "4i", 0.1294, 0, 0.1457], ["S", "4i", 0.3935, 0, 0.8097], ["S", "8j", 0.1343, 0.2335, 0.7013]], "relaxed_in": "r²SCAN+rVV10", "starting_structure": "a measured one from the Crystallography Open Database"}, "values": {"neel_temperature_K": 35, "mean_field_temperature_K": 107, "curie_weiss_temperature_K": 107, "model_keeps_the_order": true, "magnon_bandwidth_meV": 40, "mean_spins_with_what_they_induce_μB": {"Cr": 3.0}, "chief_couplings": [{"pair": "Cr–Cr", "distance_Å": 3.57, "neighbours": 1, "J_meV": 14.5}, {"pair": "Cr–Cr", "distance_Å": 3.7, "neighbours": 1, "J_meV": 10.4}, {"pair": "Cr–Cr", "distance_Å": 6.54, "neighbours": 4, "J_meV": 1.3}, {"pair": "Cr–Cr", "distance_Å": 7.27, "neighbours": 2, "J_meV": -1.2}]}, "measured": ["The measured magnetic order is antiferromagnetic, with ferromagnetic layers coupled antiferromagnetically, at 3 K, by neutron diffraction, on a powder and a single crystal (Calder et al., arXiv:2006.12539, 2020).", "The measured Néel temperature is 37.9 K, by magnetometry, on a single crystal (Lee et al., arXiv:2008.02466, 2020).", "A real order can be non-collinear, or repeat over a longer distance than any of the few arrangements that are calculated.", "Measured: Néel temperature 36 K (bulk, A-type, approximate)."], "ground_state": {"method": "r²SCAN+rVV10", "program": "dft", "energy_above_hull_meV_per_atom": 0, "magnetic_order": "antiferromagnetic"}, "notes_on_the_results": {"notes": ["They are fitted to E = −Σ J e·e over pairs of unit vectors, so a positive J favours parallel spins. There are 8 couplings, out to 7.3 Å, which take in those of longer bonds. Of the couplings, 4 are too small to tell from none, and taken as none. The fit misses the energies by 0.32 meV per spin, where those energies span 31 meV per spin. With only 7 of the couplings it misses by 0.85, so the others may be standing in for something else, and the results are rough.", "All of one atom's couplings add up to: Cr +27.6 meV.", "In the model this order is stable against every small turn, so no spiral, canting or other order lies lower.", "Its layers or chains are hardly coupled, or their couplings cancel, and a lone layer or chain of such spins never quite orders. So the Monte Carlo's figure is only an estimate: the temperature at which the order spreads across the finite sample that was simulated, or across one of its layers. Whether and where the real crystal orders would depend on its anisotropy and on quantum fluctuations, which are left out.", "The magnons are from linear spin-wave theory without anisotropy, and a softer mode lies below the long waves, so no speed is given for them.", "The remaining notes are on the crystal's structure and ground state.", "The crystal's relaxation began in space group C2 with 12 atoms in the primitive cell, and ended within 0.03 Å of the higher symmetry of space group C2/m."]}, "run_times": {"this_property": ["r²SCAN+rVV10 single point, 17 runs (24 atoms, 24 k-points, spin-polarised): 13 to 50 s each on 16 vCPUs, summing to 7.4 min.", "r²SCAN+rVV10 single point, 2 runs (12 atoms, 48 k-points, spin-polarised): 50 to 59 s each on 4 vCPUs (Intel Xeon).", "UppASD, classical Heisenberg Monte Carlo temperature scan with the model's ground state and spin waves (4 spins and 16 couplings per cell, supercells of some thousands of spins): 25 s on 16 vCPUs (Intel Xeon).", "Together these used 2.2 vCPU-hours."]}}